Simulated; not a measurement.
{"formula": "Tl3YNp2Se6", "space_group": "C2/m", "property": "effective masses", "method": {"name": "r²SCAN+rVV10 without spin–orbit coupling or phonons, as the bare bands' conductivity masses, averaged over each edge's carriers at 300 K", "program": "The DFT code and BoltzTraP2 26.3.1", "known_error": "We have no test on magnets or on f bands, whose masses depend strongly on the functional."}, "notes": ["A carrier's mass is the harmonic mean over directions.", "The distance to the next band is the least at one k-point, among the states within 0.1 eV of the edge.", "A density-of-states mass is that of one band with both spins which would hold as many carriers.", "The moments are held in their order, which a real crystal may have lost at 300 K. Another order, even of nearly the same energy, can halve or double a heavy mass.", "In reality an actinide's 5f bands are much changed by spin–orbit coupling and by correlation, which are left out, so the figures for any edge that is made of them are only a rough guide.", "Coordinates of k are in the reciprocal axes of the conventional cell.", "The remaining notes are on the crystal's structure and ground state.", "A partly filled 5f shell has several states in r²SCAN, and a calculation can end in one that is up to 0.1 eV per atom above the lowest, with another gap and another ranking of the magnetic orders.", "The ground state's moments on neptunium are the spins alone, without the orbital moments that spin–orbit coupling brings. The real moments on neptunium, and their order, may be quite different, or they may vanish.", "r²SCAN puts the filled 5f levels of neptunium too high and the empty ones too low, so the real gap may be much wider than r²SCAN's.", "With spin–orbit coupling a gap in r²SCAN+rVV10 is usually too narrow, so it needn't be nearer the real one than the gap without.", "r²SCAN+rVV10 can choose the wrong magnetic order, or give one to a crystal that really has none."], "caution": "Some of these results are doubtful; see the notes after them.", "structure": {"cell": {"a": 7.323, "b": 12.678, "c": 8.025, "beta": 107.7}, "sites": [["Tl", "2a", 0, 0, 0], ["Tl", "4g", 0, 0.3317, 0], ["Y", "2d", 0, 0.5, 0.5], ["Np", "4h", 0, 0.1664, 0.5], ["Se", "4i", 0.2432, 0, 0.7101], ["Se", "8j", 0.2328, 0.3366, 0.7082]], "relaxed_in": "r²SCAN+rVV10", "starting_structure": "a calculated one from the Alexandria database"}, "values": {"electron_mass_mₑ": 0.53, "electron_masses_by_direction_mₑ": {"along a": 0.35, "along b": 0.38, "normal to the ab plane": 3.6}, "electron_density_of_states_mass_mₑ": 1.4, "effective_density_of_conduction_states_at_300_K_per_cm3": 4.1e+19, "conduction_bottom_at": "zone-boundary point k = (0.5, 0.5, −0.5)", "distance_to_the_next_conduction_band_of_its_spin_eV": 0.14, "distance_to_the_conduction_bottom_of_the_other_spin_eV": 0.3, "hole_mass_mₑ": 0.98, "hole_masses_by_direction_mₑ": {"along b": 0.66, "along a": 0.68, "normal to the ab plane": 14}, "hole_density_of_states_mass_mₑ": 1.3, "effective_density_of_valence_states_at_300_K_per_cm3": 3.9e+19, "valence_top_at": "zone-boundary point k = (0, 0, 0.5)", "distance_to_the_next_valence_band_of_its_spin_eV": 0.0, "distance_to_the_valence_top_of_the_other_spin_eV": 0.68}, "ground_state": {"method": "r²SCAN+rVV10", "program": "dft", "energy_above_hull_meV_per_atom": 2, "magnetic_order": "ferromagnetic", "kind_of_order_is_decided_in_this_method": false}, "notes_on_the_results": {"notes": ["The gap of these bands, 1.01 eV, is well under HSE06's, 1.74, so their edges may be other states than the real ones, or have other shapes.", "The remaining notes are on the crystal's structure and ground state.", "The magnetic order is undecided, since the lowest states are too close to rank with confidence.", "The gap depends on the order: in r²SCAN+rVV10 and on the same k-points, another state, with opposed spins and no net moment, has a gap that is 0.39 eV wider."]}, "run_times": {"this_property": ["r²SCAN+rVV10 single point with band energies, 6 runs (12 atoms, 128 k-points, spin-polarised): from 94 s (bands at 55 k-points) to 3.4 min (bands at 320 k-points) on 16 vCPUs (Intel Xeon), summing to 16 min.", "BoltzTraP2, band interpolation and Boltzmann transport (12 atoms, 12 bands, 729 irreducible k-points): 34 s on 4 vCPUs (Intel Xeon).", "Together these used 4.2 vCPU-hours."]}}